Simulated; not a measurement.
{"material": "amorphous Hf₀.₉Al₀.₁O₁.₉₅ on monolayer WSe₂", "family": "amorphous insulators on monolayer channels", "design": {"channel": "WSe2", "host": "Hf", "guest": "Al", "share": 0.1, "nitrogen": 0}, "what": "one periodic stack of amorphous Hf₀.₉Al₀.₁O₁.₉₅ and monolayer WSe₂, with two interfaces", "formula": "Al4Hf36W12H8O82Se24", "method": "A stack is periodic, with one perfect trigonal prismatic sheet of 12 formula units between the two faces of a film of the insulator. The film was melted and quenched alone by the learned potential PET-MAD, with every mass set to 25 u, and four hydrogens on each face, which extra anions balance (two H₂O in an oxide). Restraints kept it within 21 Å, the anions apart, and each hydrogen on an anion near its face. That potential, with D3's dispersion, laid the sheet on the film and set the stack's height. Then r²SCAN+rVV10 relaxed its atoms for up to about eight steps at Γ, and r²SCAN at one other k-point lined up the sheet and the film's middle by the potentials at their atoms. The insulator's edges are medians over 6 cells of the glass alone, which PET-MAD quenched and r²SCAN relaxed. They are from PBE0 with 1/ε∞ of exact exchange, in one snapshot of PET-MAD's zero-point and 300 K vibrations. The sheet is cut from the 2H crystal, as r²SCAN+rVV10 relaxes that. Its edges are the free sheet's in HSE06, each moved as spin–orbit coupling moves r²SCAN's. The code is our DFT code, but for the crystal, the spin–orbit shifts and the glass's ε∞, which are VASP's.", "check_against_measurements": {"summary": "This method failed its check, against 20 barriers for holes by photoemission on MoS₂ and WS₂ of one or more layers. A change of insulator was 1.31 eV off (root mean square), where 0.5 was allowed and predicting no change gives 1.28. The values were 1.0 eV off, and the worst, one each of TiO₂ and ZnO, 2.5 eV. Three changes of channel on silica were 0.95 eV off, against 0.57. Six conduction edges by internal photoemission were from 0.4 eV too low to 1.4 eV too high. These figures are from before hydrogen was tethered to the anions in the melt. The channel's gap, which the barrier for electrons subtracts, is unchecked, as are the density, the permittivity and the bonds.", "properties": {}}, "caveats": ["The barriers rest on the dipoles of the film's faces, which the potential and the assumed amount of hydrogen set, and the standard errors leave that out. The potential feels no long-range field, and nothing keeps a film unpolarised. So a stack's barriers are for the film's middle, between faces whose own can differ by 2 eV. An insulator that is grown on a sheet may meet it quite differently, and its screening of the sheet's gap isn't included.", "A stack has a gap if r²SCAN gives it over 0.3 eV at its one k-point. The others are averaged in, and the mean is unsound if they are the majority.", "By our own rule, a cell is partly crystallised if its cations' strongest Bragg peak is over half a perfect crystal's. Glassy ones have 0.15 to 0.4 of it, and some lie between.", "The hybrid's gaps of these glasses can miss those of real films by about 2 eV either way. Silica's is 9.9 eV against a measured 8.9 (Afanas'ev and Stesmans, 2000).", "The quick quench leaves defects in some films, such as molecules of water, or silicon with under four anions."], "this_stack": {"electron_barrier_ev": 1.817, "hole_barrier_ev": 2.488, "r2scan_gap_at_one_k_point_ev": 2.239}, "mean_of_all_stacks": {"electron_barrier_ev": 1.352, "hole_barrier_ev": 2.952, "percent_with_a_gap": 100.0}, "partly_crystallised": false, "strongest_bragg_peak_of_the_cations": 0.245, "closest_pair_across_without_hydrogen": {"atoms": "Se–O", "angstrom": 2.9}, "hydrogens_on_no_anion": 0, "oxygens_with_two_or_more_hydrogens": 1, "quench_ps": 13.8, "structure_from_learned_potential": {"lattice_angstrom": [[11.424, 0.0, 0.0], [-5.712, 9.894, 0.0], [0.0, 0.0, 22.63]], "sites_fractional": [["W", 0.1236, 0.6212, 0.0723], ["Se", 0.7912, 0.2877, 0.9991], ["Se", 0.7892, 0.288, 0.1465], ["W", 0.2895, 0.9534, 0.0715], ["Se", 0.9572, 0.6208, 0.9984], ["Se", 0.9567, 0.6206, 0.1458], ["W", 0.1225, 0.1202, 0.0724], ["Se", 0.7902, 0.7892, 0.9992], ["Se", 0.7885, 0.7859, 0.1461], ["W", 0.2905, 0.4573, 0.072], ["Se", 0.9558, 0.1214, 0.0005], ["Se", 0.9581, 0.1218, 0.1469], ["W", 0.4571, 0.7884, 0.0723], ["Se", 0.1226, 0.454, 0.999], ["Se", 0.1247, 0.4561, 0.1464], ["W", 0.4589, 0.2883, 0.0716], ["Se", 0.1226, 0.9538, 0.9989], ["Se", 0.1219, 0.9515, 0.144], ["W", 0.623, 0.6205, 0.0721], ["Se", 0.2912, 0.2892, 0.9997], ["Se", 0.2922, 0.2906, 0.1437], ["W", 0.7899, 0.9554, 0.0736], ["Se", 0.4576, 0.6223, 0.9984], ["Se", 0.457, 0.6218, 0.1455], ["W", 0.6241, 0.1215, 0.0725], ["Se", 0.2902, 0.7872, 0.9983], ["Se", 0.2902, 0.7885, 0.1454], ["W", 0.7905, 0.4544, 0.0721], ["Se", 0.4575, 0.1208, 0.9983], ["Se", 0.4554, 0.1201, 0.1451], ["W", 0.9559, 0.786, 0.0721], ["Se", 0.6247, 0.4551, 0.9981], ["Se", 0.6228, 0.4533, 0.1449], ["W", 0.9568, 0.2884, 0.0735], ["Se", 0.6248, 0.9551, 0.9993], ["Se", 0.6225, 0.9551, 0.1462], ["O", 0.6538, 0.7422, 0.4795], ["O", 0.66, 0.8265, 0.7172], ["O", 0.9812, 0.6896, 0.3007], ["Hf", 0.1203, 0.4842, 0.5593], ["O", 0.2541, 0.3431, 0.8241], ["Hf", 0.4651, 0.505, 0.649], ["O", 0.0389, 0.283, 0.7561], ["Hf", 0.6026, 0.3912, 0.4965], ["O", 0.9832, 0.4032, 0.2938], ["O", 0.0765, 0.4995, 0.8261], ["O", 0.1764, 0.2339, 0.4627], ["Hf", 0.8527, 0.813, 0.4447], ["O", 0.9281, 0.6666, 0.4267], ["O", 0.1742, 0.8434, 0.7032], ["O", 0.979, 0.0282, 0.5106], ["Hf", 0.6674, 0.4078, 0.7538], ["Hf", 0.0968, 0.6501, 0.6689], ["Al", 0.6577, 0.8012, 0.6336], ["Hf", 0.6143, 0.4204, 0.3255], ["Hf", 0.5488, 0.5956, 0.4175], ["O", 0.4575, 0.4545, 0.3468], ["O", 0.8062, 0.3334, 0.7329], ["Hf", 0.6502, 0.9288, 0.4787], ["Hf", 0.7375, 0.7584, 0.2851], ["O", 0.4745, 0.3834, 0.5797], ["Hf", 0.2731, 0.3211, 0.3869], ["Hf", 0.4453, 0.8022, 0.3252], ["O", 0.6138, 0.3065, 0.667], ["O", 0.883, 0.5605, 0.6739], ["O", 0.105, 0.1136, 0.8941], ["O", 0.422, 0.667, 0.807], ["Al", 0.7699, 0.2518, 0.5126], ["O", 0.7446, 0.6014, 0.7827], ["O", 0.4317, 0.4221, 0.4676], ["O", 0.82, 0.1238, 0.5119], ["O", 0.5022, 0.2674, 0.2744], ["O", 0.3536, 0.0878, 0.6779], ["O", 0.0674, 0.1817, 0.3593], ["O", 0.4992, 0.9985, 0.2975], ["O", 0.21, 0.4549, 0.3648], ["O", 0.5209, 0.4521, 0.7211], ["O", 0.4973, 0.2745, 0.793], ["O", 0.8266, 0.8851, 0.6079], ["O", 0.6569, 0.2618, 0.5651], ["O", 0.911, 0.9241, 0.2763], ["Hf", 0.1413, 0.0252, 0.6807], ["O", 0.9272, 0.7806, 0.5215], ["Hf", 0.4614, 0.192, 0.6026], ["O", 0.4724, 0.6953, 0.6451], ["O", 0.8193, 0.1804, 0.6335], ["O", 0.2831, 0.4489, 0.6057], ["O", 0.6468, 0.4789, 0.416], ["Hf", 0.7953, 0.7846, 0.7581], ["O", 0.9346, 0.8299, 0.6993], ["O", 0.5808, 0.7793, 0.2788], ["O", 0.0487, 0.4469, 0.652], ["O", 0.0215, 0.9163, 0.395], ["O", 0.0741, 0.9076, 0.6081], ["O", 0.8932, 0.9397, 0.8103], ["O", 0.91, 0.4028, 0.5551], ["O", 0.4302, 0.6676, 0.3949], ["Hf", 0.4204, 0.8312, 0.587], ["O", 0.6244, 0.8975, 0.5747], ["Hf", 0.8753, 0.7252, 0.617], ["Hf", 0.0815, 0.0301, 0.3211], ["O", 0.2023, 0.9147, 0.4657], ["Hf", 0.2429, 0.5083, 0.7927], ["O", 0.2536, 0.149, 0.5694], ["O", 0.7186, 0.3219, 0.3454], ["O", 0.6668, 0.6459, 0.6365], ["Hf", 0.2406, 0.6024, 0.4308], ["O", 0.0172, 0.1068, 0.6631], ["Hf", 0.1166, 0.9778, 0.5282], ["Hf", 0.4089, 0.0087, 0.4724], ["O", 0.7456, 0.5388, 0.5464], ["Hf", 0.4536, 0.7665, 0.7315], ["O", 0.4396, 0.8443, 0.4952], ["Hf", 0.0411, 0.1274, 0.8164], ["Hf", 0.8051, 0.3482, 0.6407], ["O", 0.0793, 0.5779, 0.3728], ["O", 0.7244, 0.5768, 0.2736], ["Hf", 0.8943, 0.0823, 0.5907], ["Hf", 0.6323, 0.1102, 0.3687], ["O", 0.0166, 0.6676, 0.588], ["Hf", 0.9265, 0.5892, 0.5093], ["O", 0.7699, 0.3855, 0.8363], ["Hf", 0.9007, 0.3896, 0.3884], ["O", 0.2964, 0.7968, 0.3942], ["O", 0.7853, 0.385, 0.4624], ["O", 0.423, 0.9212, 0.7763], ["O", 0.453, 0.1965, 0.501], ["O", 0.2225, 0.0997, 0.2497], ["O", 0.8932, 0.1822, 0.853], ["Hf", 0.9709, 0.1615, 0.4417], ["Al", 0.1503, 0.5269, 0.3116], ["O", 0.6254, 0.1063, 0.4641], ["O", 0.5866, 0.9231, 0.3901], ["Al", 0.3484, 0.9492, 0.7116], ["O", 0.1874, 0.9161, 0.3177], ["Hf", 0.1125, 0.7867, 0.3866], ["Hf", 0.3749, 0.0869, 0.3052], ["O", 0.236, 0.6714, 0.6012], ["O", 0.1722, 0.0956, 0.7679], ["O", 0.265, 0.5012, 0.4988], ["O", 0.0734, 0.2732, 0.572], ["O", 0.268, 0.2469, 0.6757], ["O", 0.281, 0.6671, 0.2809], ["O", 0.2841, 0.1686, 0.3565], ["Hf", 0.9123, 0.3404, 0.8026], ["Hf", 0.3482, 0.2954, 0.7612], ["O", 0.245, 0.6499, 0.7271], ["Hf", 0.1272, 0.3144, 0.6691], ["O", 0.8355, 0.1912, 0.38], ["O", 0.1152, 0.6131, 0.4918], ["O", 0.0063, 0.3544, 0.4516], ["O", 0.3033, 0.4558, 0.718], ["O", 0.7256, 0.7212, 0.3711], ["O", 0.8175, 0.967, 0.4268], ["O", 0.4507, 0.9057, 0.6708], ["O", 0.4536, 0.1006, 0.389], ["Hf", 0.2856, 0.3334, 0.5363], ["O", 0.3979, 0.9957, 0.5677], ["H", 0.9546, 0.3215, 0.2718], ["H", 0.8843, 0.6305, 0.2905], ["H", 0.0264, 0.7394, 0.2655], ["H", 0.2578, 0.1878, 0.2317], ["H", 0.8464, 0.1435, 0.8894], ["H", 0.1885, 0.1907, 0.9066], ["H", 0.3854, 0.9034, 0.8154], ["H", 0.7723, 0.437, 0.8703]]}, "structure_after_r2scan": {"lattice_angstrom": [[11.424, 0.0, 0.0], [-5.712, 9.894, 0.0], [0.0, 0.0, 22.63]], "sites_fractional": [["W", 0.0825, 0.6014, 0.0732], ["Se", 0.7497, 0.2678, 0.0002], ["Se", 0.7491, 0.2681, 0.1479], ["W", 0.248, 0.9342, 0.073], ["Se", 0.9156, 0.6007, 0.9992], ["Se", 0.9166, 0.6009, 0.1473], ["W", 0.0815, 0.0995, 0.0739], ["Se", 0.7482, 0.7682, 0.0008], ["Se", 0.7486, 0.7664, 0.1471], ["W", 0.2507, 0.4389, 0.0736], ["Se", 0.9155, 0.1008, 0.0006], ["Se", 0.9168, 0.1022, 0.1485], ["W", 0.4169, 0.7685, 0.0739], ["Se", 0.0825, 0.4345, 0.9995], ["Se", 0.0837, 0.4365, 0.1474], ["W", 0.4184, 0.2682, 0.0741], ["Se", 0.0815, 0.9344, 0.9991], ["Se", 0.081, 0.9318, 0.1469], ["W", 0.5804, 0.5993, 0.0739], ["Se", 0.2514, 0.2703, 0.0023], ["Se", 0.25, 0.2712, 0.1459], ["W", 0.7488, 0.936, 0.0747], ["Se", 0.4166, 0.6026, 0.9993], ["Se", 0.4162, 0.6026, 0.1484], ["W", 0.5827, 0.1006, 0.0738], ["Se", 0.2499, 0.768, 0.9995], ["Se", 0.249, 0.7688, 0.1471], ["W", 0.7491, 0.435, 0.0737], ["Se", 0.4163, 0.1014, 0.9997], ["Se", 0.4155, 0.0989, 0.1471], ["W", 0.9165, 0.7671, 0.0732], ["Se", 0.5826, 0.4344, 0.9995], ["Se", 0.5824, 0.4339, 0.1478], ["W", 0.9166, 0.2682, 0.0741], ["Se", 0.5835, 0.935, 1.0], ["Se", 0.582, 0.935, 0.1484], ["O", 0.661, 0.7432, 0.4778], ["O", 0.6752, 0.8356, 0.7167], ["O", 0.9809, 0.6941, 0.3015], ["Hf", 0.1369, 0.4964, 0.5601], ["O", 0.2711, 0.3528, 0.8237], ["Hf", 0.4791, 0.5138, 0.649], ["O", 0.0559, 0.2973, 0.7558], ["Hf", 0.615, 0.3997, 0.4971], ["O", 0.9833, 0.4011, 0.2911], ["O", 0.0918, 0.5095, 0.8267], ["O", 0.1923, 0.2478, 0.4603], ["Hf", 0.8562, 0.8045, 0.4412], ["O", 0.9363, 0.6659, 0.4266], ["O", 0.191, 0.8551, 0.7019], ["O", 0.0034, 0.053, 0.5152], ["Hf", 0.6843, 0.42, 0.7537], ["Hf", 0.1122, 0.6613, 0.6688], ["Al", 0.6726, 0.8103, 0.6339], ["Hf", 0.6169, 0.4154, 0.3245], ["Hf", 0.5528, 0.5946, 0.4169], ["O", 0.4626, 0.4511, 0.3465], ["O", 0.8245, 0.3475, 0.7323], ["Hf", 0.663, 0.9325, 0.479], ["Hf", 0.7397, 0.7535, 0.2829], ["O", 0.4873, 0.3904, 0.5812], ["Hf", 0.2752, 0.3167, 0.3812], ["Hf", 0.4473, 0.7965, 0.3261], ["O", 0.6295, 0.3168, 0.6675], ["O", 0.8984, 0.5741, 0.6732], ["O", 0.1159, 0.1261, 0.8932], ["O", 0.4366, 0.6758, 0.8067], ["Al", 0.7798, 0.2576, 0.513], ["O", 0.7606, 0.6132, 0.7827], ["O", 0.4503, 0.4343, 0.4722], ["O", 0.8362, 0.1364, 0.5113], ["O", 0.5027, 0.2616, 0.2742], ["O", 0.3698, 0.1001, 0.6796], ["O", 0.0713, 0.1754, 0.3581], ["O", 0.5057, 0.9941, 0.2981], ["O", 0.2135, 0.4492, 0.3561], ["O", 0.5368, 0.4625, 0.7211], ["O", 0.5142, 0.2843, 0.7923], ["O", 0.8418, 0.8947, 0.6082], ["O", 0.6695, 0.2701, 0.5652], ["O", 0.913, 0.9197, 0.276], ["Hf", 0.1559, 0.0353, 0.6793], ["O", 0.9384, 0.7899, 0.5198], ["Hf", 0.4749, 0.2022, 0.6039], ["O", 0.487, 0.7058, 0.6449], ["O", 0.8334, 0.1915, 0.6329], ["O", 0.2994, 0.4613, 0.6054], ["O", 0.6552, 0.4799, 0.4147], ["Hf", 0.8116, 0.7962, 0.7581], ["O", 0.9498, 0.8408, 0.6995], ["O", 0.5816, 0.7715, 0.2789], ["O", 0.0632, 0.4583, 0.6522], ["O", 0.0307, 0.9157, 0.3963], ["O", 0.0861, 0.9156, 0.6074], ["O", 0.9076, 0.9514, 0.8102], ["O", 0.9251, 0.4115, 0.5543], ["O", 0.4281, 0.6579, 0.3944], ["Hf", 0.4368, 0.8424, 0.5876], ["O", 0.6413, 0.907, 0.575], ["Hf", 0.8881, 0.7337, 0.6164], ["Hf", 0.0843, 0.0227, 0.3207], ["O", 0.216, 0.9193, 0.4659], ["Hf", 0.2577, 0.5172, 0.7928], ["O", 0.2671, 0.1544, 0.5686], ["O", 0.7213, 0.317, 0.3453], ["O", 0.6804, 0.6549, 0.6358], ["Hf", 0.2346, 0.5848, 0.428], ["O", 0.0329, 0.1186, 0.663], ["Hf", 0.126, 0.9829, 0.5273], ["Hf", 0.4222, 0.0173, 0.4748], ["O", 0.7604, 0.5463, 0.5469], ["Hf", 0.468, 0.7764, 0.7316], ["O", 0.455, 0.8556, 0.4967], ["Hf", 0.0542, 0.1391, 0.8148], ["Hf", 0.8201, 0.3584, 0.6402], ["O", 0.0813, 0.5759, 0.3689], ["O", 0.724, 0.5703, 0.2717], ["Hf", 0.9097, 0.0921, 0.5908], ["Hf", 0.6394, 0.1064, 0.3688], ["O", 0.0327, 0.6782, 0.587], ["Hf", 0.9404, 0.5948, 0.5098], ["O", 0.7887, 0.4023, 0.836], ["Hf", 0.9053, 0.3901, 0.3864], ["O", 0.3006, 0.7863, 0.3938], ["O", 0.7985, 0.3893, 0.4621], ["O", 0.436, 0.9295, 0.7771], ["O", 0.4674, 0.2058, 0.5003], ["O", 0.2255, 0.0921, 0.2489], ["O", 0.9056, 0.1917, 0.8514], ["Hf", 0.9838, 0.1686, 0.4423], ["Al", 0.1518, 0.5264, 0.307], ["O", 0.637, 0.1102, 0.4639], ["O", 0.5974, 0.9201, 0.3907], ["Al", 0.3647, 0.9606, 0.7124], ["O", 0.1934, 0.9103, 0.3181], ["Hf", 0.1232, 0.786, 0.3882], ["Hf", 0.3796, 0.0796, 0.3051], ["O", 0.2519, 0.6839, 0.6012], ["O", 0.1852, 0.1069, 0.7662], ["O", 0.2748, 0.5051, 0.4991], ["O", 0.0888, 0.2864, 0.5734], ["O", 0.2851, 0.2591, 0.6741], ["O", 0.2846, 0.6695, 0.2788], ["O", 0.2878, 0.1618, 0.3559], ["Hf", 0.927, 0.3522, 0.8029], ["Hf", 0.3645, 0.3043, 0.7604], ["O", 0.2597, 0.6585, 0.7266], ["Hf", 0.1428, 0.3262, 0.6688], ["O", 0.8435, 0.1917, 0.3826], ["O", 0.1268, 0.6184, 0.4905], ["O", 0.0308, 0.3696, 0.4453], ["O", 0.3191, 0.4654, 0.7179], ["O", 0.7294, 0.7184, 0.369], ["O", 0.8345, 0.9695, 0.4311], ["O", 0.4673, 0.9176, 0.6717], ["O", 0.4595, 0.0954, 0.3889], ["Hf", 0.298, 0.3403, 0.5365], ["O", 0.4136, 0.0065, 0.5695], ["H", 0.9538, 0.3188, 0.2693], ["H", 0.8879, 0.6298, 0.2881], ["H", 0.0345, 0.741, 0.2673], ["H", 0.2658, 0.185, 0.2361], ["H", 0.8585, 0.1463, 0.887], ["H", 0.2032, 0.2043, 0.9009], ["H", 0.3994, 0.9129, 0.8164], ["H", 0.7962, 0.4617, 0.8676]]}, "definitions": "The barrier for holes is the channel's valence edge less the insulator's, and that for electrons is the insulator's conduction edge less the channel's. By our own rule, the glass's valence edge passes over one filled level for every 20 anions, which in oxides usually puts it 0.2 to 0.7 eV under the highest, and with nitrogen can put it further. Its conduction edge passes over up to as many empty levels that are spread over fewer than ten atoms.", "run_times": ["r²SCAN and HSE06 on the channel in our DFT code, 2 runs (3 to 12 atoms): 24 to 45 s each on 16 vCPUs (AMD EPYC, Intel Xeon).", "melt, quench and vibrations of the glass with PET-MAD, 6 runs (103 atoms): 2,058 to 2,235 s each on 4 vCPUs (AMD EPYC).", "r²SCAN relaxation of the glass in our DFT code, 6 runs (103 atoms): 117 to 565 s each on 16 vCPUs (AMD EPYC, Intel Xeon).", "levels of the glass in our DFT code, once with HSE06 and twice with dielectric-dependent PBE0, 6 runs (103 atoms): 446 to 1,844 s each on 16 vCPUs (AMD EPYC, Intel Xeon).", "melt and quench of the film with PET-MAD, 16 runs (130 atoms): 1,021 to 3,167 s each on 4 vCPUs (AMD EPYC, Intel Xeon).", "relaxation of the sheet on the film with PET-MAD and D3, 16 runs (166 atoms): 396 to 770 s each on 4 vCPUs (AMD EPYC, Intel Xeon).", "r²SCAN+rVV10 relaxation of the stack in our DFT code, 16 runs (166 atoms): 118 to 363 s each on 16 vCPUs (AMD EPYC, Intel Xeon)."]}